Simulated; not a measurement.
{"formula": "KNbO3", "space_group": "Pm-3m", "property": "relaxed structure and ground state", "method": {"name": "BLYP", "program": "dft", "in_general": "The crystal is relaxed with density functional theory in a plane-wave PAW code, using BLYP, a GGA functional, with spin. DFT starts from a learned potential's guess (PET-MAD or PET-OMat) where that lies near the starting structure, and from the starting structure too where the guess goes far. A few collinear magnetic orders are tried wherever a moment survives, and the relaxation keeps the starting symmetry unless such an order lowers it. All this is at 0 K, for perfectly ordered crystals, without zero-point energy, spin–orbit coupling, a Hubbard U or long-range dispersion forces."}, "structure": {"cell": {"a": 4.061}, "sites": [["K", "1a", 0, 0, 0], ["Nb", "1b", 0.5, 0.5, 0.5], ["O", "3c", 0, 0.5, 0.5]], "relaxed_in": "BLYP", "starting_structure": "a calculated one from the Materials Project", "before_relaxation": {"space_group": "Pm-3m", "cell": {"a": 4.09}, "sites": [["K", "1a", 0, 0, 0], ["Nb", "1b", 0.5, 0.5, 0.5], ["O", "3c", 0, 0.5, 0.5]]}}, "values": {"volume_Å3_per_atom": 13.39, "density_g_per_cm3": 4.46, "formation_energy_eV_per_atom": -2.648, "band_gap_eV": 1.52, "least_direct_gap_eV": 2.18, "magnetic_order": "none"}, "measured": ["Measured at an unlisted temperature, in space group Amm2: a = 3.971 Å, b = 5.697 Å and c = 5.720 Å (Katz and Megaw, Acta Crystallographica, 1967; COD 2310011). The relaxed volume is 3.5% larger. The relaxed crystal is more symmetric than the measured one: its cell's shape differs by strains of up to 1.1%, and its atoms are displaced by up to 0.12 Å."], "notes_on_the_results": {"notes": ["Relaxed KNbO₃: space group Pm-3m, 5 atoms in the primitive cell, 13.39 Å³ per atom, 4.46 g/cm³", "Neighbours: K has 12 O at 2.87 Å [KO₁₂ cuboctahedron]. Nb has 6 O at 2.03 Å [NbO₆ octahedron]. O has 2 Nb at 2.03 Å (180° apart) and 4 K at 2.87 Å. The shortest K–Nb distance is 3.52 Å.", "Formation energy: −2.648 eV per atom, from bcc K (space group Im-3m), bcc Nb (space group Im-3m) and O₂ molecules.", "Magnetism: no moments survive from a start with parallel spins.", "Band gap (BLYP): 1.52 eV, indirect, from R to Γ. The least direct gap is 2.18 eV, at Γ."]}, "run_times": {"this_calculation": ["The learned potential PET-MAD, first guess at the structure, which DFT may not use (5 atoms): 11 s on 4 vCPUs (AMD EPYC).", "BLYP single point, 2 runs (5 atoms): 1 s (9×9×9 k-mesh) and 2 s (128 k-points, spin-polarised) on 4 vCPUs (AMD EPYC).", "BLYP relaxation (5 atoms, 128 k-points, 5 steps): 5 s on 4 vCPUs (Intel Xeon).", "BLYP single point with band energies, 2 runs (5 atoms, 128 k-points): 1 s (bands at 49 k-points) and 1 s (bands at 4 k-points) on 4 vCPUs (AMD EPYC).", "Together these used 84 vCPU-seconds."]}}